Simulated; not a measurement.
{"formula": "Al2Si4O11", "space_group": "P-1", "property": "band gap's change with temperature", "method": {"name": "the non-adiabatic theory of Allen, Heine and Cardona, with r²SCAN's electrons and harmonic phonons from displaced atoms in a supercell", "program": "VASP 6.6.1, with our DFT code for the Born charges and the electronic permittivity; UPET 0.3.1 for the learned potentials; phonopy 4.13.0 to test the phonons; and our own scripts for the force constants, the longest polar waves and Fröhlich's estimate", "known_error": "In our tests on tetrahedral group IV, III–V and II–VI semiconductors, 12 slopes near 300 K were typically 12% off measurement, mostly too gentle, and 15 zero-point shifts 40% off (most against the values in Miglio et al., arXiv:2011.12765), mostly too large in size, but other crystals may err far more: in LiH the method missed nearly all of the gap's measured fall from 0 to 300 K."}, "notes": ["Each shift, and each change of the cell, is from the static crystal, whose atoms are at rest. A band edge's shift is positive upward in energy. The edges' wave vectors are the ground state's, and a real or warm crystal may order its valleys otherwise. Excitons, spin–orbit coupling and the phonons' anharmonicity are left out.", "The phonons were calculated in one supercell, of 68 atoms and with one wave vector for its electrons, and interpolated to a mesh of 14×14×8, with a correction for longer polar waves.", "A broadening of the levels by 20 meV leaves the polar phonons' part of the slope unsure by about 20%, and usually too steep.", "The vibrations are calculated without rVV10, in the cell that was relaxed with it.", "In our tests on layered HfS₂ and MoSe₂, the gap's fall from 0 to 300 K at a fixed lattice was a fifth and a half of the measured one (PMC9502516 and PMC8978178), and the expansion made both misses larger.", "Fröhlich's binding, αħω, is what the field of the polar phonons alone would give a carrier at its band edge, and is only for comparison. Its mass is the square of the mean of √m over directions and over the edge's bands, a polar phonon's energy from the edge.", "The remaining notes are on the crystal's structure and ground state.", "The gap in r²SCAN+rVV10 is typically 20 to 30% too narrow, by our tests."], "caution": "Some of these results are doubtful; see the notes after them.", "structure": {"cell": {"a": 5.182, "b": 5.189, "c": 9.364, "alpha": 85.86, "beta": 79.27, "gamma": 61.36}, "sites": [["Al", "2i", 0.1879, 0.1873, -0.0002], ["Si", "2i", 0.2324, 0.5103, 0.7021], ["Si", "2i", 0.4129, 0.137, 0.2993], ["O", "1a", 0, 0, 0], ["O", "2i", 0.0613, 0.2812, 0.3687], ["O", "2i", 0.1163, 0.4895, 0.8749], ["O", "2i", 0.3998, 0.1813, 0.6319], ["O", "2i", 0.461, 0.6432, 0.6755], ["O", "2i", 0.449, 0.0757, 0.1259]], "relaxed_in": "r²SCAN+rVV10", "starting_structure": "a measured one from the Crystallography Open Database"}, "values": {"slope_at_300_K_meV_per_K": null, "zero_point_shift_meV": null, "shift_at_300_K_meV": null, "change_from_0_to_300_K_meV": null, "band_gap_at_300_K_in_r²SCAN+rVV10_eV": null, "by_vibrations_at_a_fixed_lattice": {"slope_at_300_K_meV_per_K": -1.06, "zero_point_shift_meV": -874, "shift_at_300_K_meV": -1037}, "valence_edge_at_a_fixed_lattice": {"at": "Γ", "slope_at_300_K_meV_per_K": 0.75, "zero_point_shift_meV": 632, "shift_at_300_K_meV": 744}, "conduction_edge_at_a_fixed_lattice": {"at": "Γ", "slope_at_300_K_meV_per_K": -0.31, "zero_point_shift_meV": -243, "shift_at_300_K_meV": -293}, "frohlich_coupling": {"hole": 7.3, "electron": 1.9}, "frohlich_binding_meV": {"hole": 649, "electron": 175}, "frohlich_mass_m_e": {"hole": 7.1, "electron": 0.51}, "mean_electronic_permittivity": 2.4, "mean_static_permittivity": 4.8, "mean_polar_phonon_meV": 91, "mean_phonon_meV": 69, "rms_displacement_along_one_axis_pm": {"O": {"0 K": 5.7, "300 K": 9.3}, "Al": {"0 K": 4.3, "300 K": 7.2}, "Si": {"0 K": 4.0, "300 K": 6.9}}}, "ground_state": {"method": "r²SCAN+rVV10", "program": "our DFT code", "energy_above_hull_meV_per_atom": 56, "band_gap_eV": 4.84, "magnetic_order": "none"}, "notes_on_the_results": {"notes": ["Relaxed again for the vibrations, in the same cell, the atoms move by up to 0.01 Å.", "The thermal expansion is left out, since in the learned potential PET-OMAD, which relaxes the structure in place of DFT, some modes change so steeply with strain that the approximation fails by 300 K, as it does near a soft mode or in a very anharmonic crystal.", "Taken at face value it gives a mean linear coefficient of −1.4 × 10⁻⁶/K.", "Without the expansion there are no totals, and the values at a fixed lattice aren't those of a real crystal.", "Halving that mesh moves the shifts at 0 and 300 K by 16 and 10 meV, and the slope by 0.03 meV/K.", "A hole couples so strongly that it may well trap itself, which this theory leaves out.", "In VASP's runs for the vibrations, the gap between the wave vectors of the ground state's edges is 4.95 eV before any shift.", "The learned potential has no dispersion forces, which layers, chains and molecules need, and that may be why its expansion fails.", "The modes that slide and bend the layers are therefore rough, and so is the slope, which they feed."]}, "run_times": {"this_property": ["Our DFT code, r²SCAN single point (17 atoms, 60 k-points): 8 s on 4 vCPUs (AMD EPYC).", "Our DFT code, r²SCAN DFPT permittivity and Born charges with their ground state (17 atoms, 60 k-points, 60-point k-mesh for the density and further k-points of its own for the field's response): 35 s on 16 vCPUs (Intel Xeon).", "The learned potential PET-OMAD, relaxation, and quasi-harmonic phonons in supercells (17-atom unit cell): 3.0 min on 16 vCPUs (AMD EPYC).", "Our DFT code, r²SCAN+rVV10 single point with band energies, 3 runs (17 atoms, 60 k-points, bands at 7 k-points): 5 to 6 s each on 16 vCPUs (AMD EPYC), summing to 17 s."]}}